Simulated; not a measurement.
{"subject": "Diffusion of one W adatom on Cu(100) with a quarter monolayer of S", "series": ["Adatoms on Cu(100) with a quarter monolayer of S, in which the adatom changes", "W adatoms on Cu(100), with a quarter monolayer of an adsorbate, in which the adsorbate changes"], "substrate": "The cell has Cu₈₀S₄ and one adatom, in 10.07 × 10.07 Å at 90°, and is 24.2 Å high. It was cut from the fcc crystal (a = 3.561 Å in r²SCAN+rVV10), with close-packed rows along x, and its lowest 32 atoms are held. The added element's arrangement is a chosen model, p(2×2) and begun in the fourfold hollows, and wasn't compared with others, such as mixed, clustered or misfitted ones. The clean slab was relaxed in each semilocal method, also from one random shake, which found nothing lower by over 0.02 eV. No other reconstruction was tried, whatever the real face does.", "method": {"r²SCAN+rVV10": "Plane-wave PAW in the DFT code, with a cutoff of 450 eV (the middle of a smooth one), 3 × 3 k-points centred on Γ, Gaussian smearing of 0.15 eV extrapolated to zero, and a dipole correction. Spin is collinear, with a free moment. Each site and saddle is converged to 0.03 eV/Å on DFT's own forces, and each saddle's DFT curvature along its path is negative or nearly zero, unless a doubt says otherwise. Forces had an SCF tolerance of 1e-6 eV an atom, which is looser than the default. Each energy had the default, and the program's search for lower electronic states.", "PBEsol": "Converged in the same way at its own lattice constant (+0.1%), with a cutoff of 420 eV. Its points began at r²SCAN+rVV10's, and it had no search of its own for other sites or paths.", "RPBE": "Converged in the same way at its own lattice constant (+3.2%), with a cutoff of 420 eV. r²SCAN+rVV10's points didn't give its barriers, so it had a search of its own, from those paths.", "search": "The learned potential PET-MAD-S v1.6.0, corrected to this case's 32 r²SCAN+rVV10 points, proposed the structures. From 10 unlike places it found 5 sites and traced 11 paths between sites. Exchange with the surface's atoms isn't covered. Every energy here is DFT's, but which sites a saddle joins, and the stability of each point in other directions, rest on that corrected potential.", "left_out": "The energies have no zero-point or thermal part, and no spin–orbit coupling. The cell is neutral, and the surface has no defects but those named."}, "known_errors": ["No measurement on a strained, capped, alloyed or partly covered metal was compared. Against 87 measured barriers on flat faces, mostly of metals, r²SCAN+rVV10's median error is 26% (0.08 eV), more often too high than too low, which misses our mark of 20%. Between cases that share an adatom or a substrate and differ by over 0.1 eV, it has the right order in 169 of 186 pairs, with a mean error of 47% of the mean difference. The measurements have errors too, and those of different laboratories sometimes differ severalfold. On the 67 that all three have, the median errors are 25% in r²SCAN+rVV10, 26% in PBEsol and 19% in RPBE.", "Against 26 measured adsorption energies of metal atoms, nearly all on metals, r²SCAN+rVV10's median error is 26% (0.53 eV; always guessing the measured median gives 15%), and it binds too strongly in 21. That misses our mark of 10%.", "A harder search from other starts, begun on another potential, was made for 24 random cases of this sort. It changed none of 31 barriers by over 0.03 eV, and 2 more had a value in only one of the searches. Rearranged structures are only met by chance, and it met one over 0.1 eV below the usual search's lowest in 1 of those cases. In one its lowest site was 1.6 eV (20%) higher.", "In 15 random cases on flat metals, two more layers with a finer k-mesh and more vacuum changed barriers by a mean of 0.01 eV (2% of their mean size) and at most 0.03 eV, and adsorption energies by a mean of 0.04 eV (1% or less of their mean size) and at most 0.14 eV. In 1 case the larger cell gave no barrier. In one more the two cells' lowest sites were unlike structures, 2.8 eV apart.", "In 11 random cases on flat metals, a wider cell changed barriers by a mean of 0.01 eV (3% of their mean size) and at most 0.07 eV, and adsorption energies by a mean of 0.04 eV (1% of their mean size) and at most 0.11 eV. In one more the two cells' lowest sites were unlike structures, 1.1 eV apart."], "meanings": "An adsorption energy is from the clean slab and the free atom, and is negative where the atom binds. A barrier for hopping is the highest saddle on the lowest route that was found from the adatom's lowest site to a copy of it, less that site's energy. A structure counts as rearranged, and not as a site, if an atom of the slab has left its place, or if the adatom lies over 2 Å below where it would touch the slab from above (by covalent radii). The capping S isn't counted in that height, so a site may lie between the caps or under them. At a site the S may have moved to the next hollow, but not off the slab.", "doubts": ["Some of these results are doubtful; see the notes after them."], "energies_eV": {"barrier for hopping, in the easiest direction": {"r²SCAN+rVV10": 1.126, "PBEsol": 1.202, "RPBE": 1.299}, "adsorption energy": {"r²SCAN+rVV10": -4.732, "PBEsol": -5.521, "RPBE": -4.559}, "adsorption energy in the rearranged structure": {"r²SCAN+rVV10": -5.185}}, "agreement_between_methods": ["The barrier for hopping spans 0.173 eV among these 3 methods, or 14% of their mean size.", "The adsorption energy spans 0.962 eV among these 3 methods, or 19% of their mean size.", "They agree on the sign of each energy that more than one of them gives."], "routes_in_r²SCAN+rVV10": {"barrier for hopping, in the easiest direction": "Routes of this height span the whole plane. On the corrected potential one of them has 8 moves, of 0.7, 0.6, 0.5, 0.7, 0.6, 1.0, 1.0 and 0.6 Å, and advances by (-5.0, 0.0) Å."}, "sites_and_saddles_in_r²SCAN+rVV10": {"lowest site": {"nearest_neighbours_A": "1 S at 2.24, 1 S at 2.25, 2 Cu at 2.32", "height_over_the_clean_slab's_outermost_atom_A": 0.17, "most_displaced_atom_of_the_slab": "S, by 1.80 Å, with its neighbours 1 W at 2.24, 2 Cu at 2.38 Å", "adatom's_Bader_charge_e": 1.15, "adatom's_Hirshfeld_moment_muB": 0.0, "change_in_the_work_function_eV": -0.11, "atoms_around_the_adatom_A": "W 0.00 0.00 0.00; S 0.00 2.15 0.64; S 0.00 -2.16 0.63; Cu 1.44 -0.01 -1.82; Cu -1.44 -0.01 -1.82; Cu -1.26 2.44 -1.36; Cu 1.26 2.44 -1.36; Cu 1.25 -2.48 -1.36; Cu -1.25 -2.48 -1.36; Cu 0.00 1.29 -3.33; Cu 0.00 -1.31 -3.32; Cu 3.79 -0.01 -1.53; Cu -3.79 -0.01 -1.53"}, "saddle of the hop": {"energy_over_the_lowest_site_eV": 1.126, "nearest_neighbours_A": "1 S at 2.16, 1 Cu at 2.42, 1 Cu at 2.45, 1 Cu at 2.68, 1 Cu at 2.69", "height_over_the_clean_slab's_outermost_atom_A": 0.39, "most_displaced_atom_of_the_slab": "S, by 1.96 Å, with its neighbours 1 W at 2.16, 1 Cu at 2.30 Å", "adatom's_Bader_charge_e": 0.75, "adatom's_Hirshfeld_moment_muB": 1.95, "cell's_moment_muB": 2.22, "change_in_the_work_function_eV": -0.27, "adatom's_rough_share_of_the_motion_along_the_path": 0.28, "atoms_around_the_adatom_A": "W 0.00 0.00 0.00; S -0.71 -1.97 0.54; Cu -1.28 0.91 -1.85; Cu 1.31 0.87 -1.88; Cu 1.27 -1.60 -1.72; Cu -1.32 -1.65 -1.66; Cu -0.01 -0.42 -3.53; Cu 1.30 3.30 -1.70; Cu -1.26 3.34 -1.70; Cu 0.01 2.14 -3.56; Cu -3.73 0.87 -1.71"}, "rearranged structure": {"energy_over_the_lowest_site_eV": -0.454, "nearest_neighbours_A": "1 S at 2.19, 1 S at 2.26, 1 S at 2.27, 1 Cu at 2.32", "height_over_the_clean_slab's_outermost_atom_A": 0.36, "most_displaced_atom_of_the_slab": "S, by 2.43 Å, with its neighbours 1 W at 2.19, 1 Cu at 2.31 Å", "adatom's_Bader_charge_e": 1.42, "adatom's_Hirshfeld_moment_muB": 0.0, "change_in_the_work_function_eV": -0.22, "atoms_around_the_adatom_A": "W 0.00 0.00 0.00; S 0.29 2.06 0.70; S -1.99 -1.01 0.32; S 1.76 -1.42 0.13; Cu 0.24 0.10 -2.31; Cu -2.24 0.10 -1.69; Cu 0.30 2.49 -1.56; Cu 0.38 -2.40 -1.68; Cu 2.68 0.02 -1.65; Cu -2.17 -2.40 -1.58; Cu -2.23 2.59 -1.65; Cu -1.05 -1.30 -3.58; Cu -1.10 1.45 -3.56; Cu 1.61 -1.27 -3.61; Cu 2.88 -2.51 -1.65; Cu 2.79 2.56 -1.74; Cu 1.62 1.39 -3.59"}}, "in_the_other_searches": {"RPBE": {"lowest site": {"nearest_neighbours_A": "2 S at 2.25, 2 Cu at 2.37", "size_of_the_adatom's_moment_muB": 0.0}, "saddle of the easiest hop": {"nearest_neighbours_A": "1 S at 2.22, 2 Cu at 2.42", "size_of_the_adatom's_moment_muB": 1.93}}}, "clean_surface": {"work_function_eV": {"r²SCAN+rVV10": 5.3, "PBEsol": 5.19, "RPBE": 5.06}}, "free_atom": {"moment_muB": {"r²SCAN+rVV10": 6.0, "PBEsol": 6.0, "RPBE": 6.0}, "note": "Each is that method's lowest state, while the real atom has 4 unpaired electrons (by ASE's table)."}, "notes_on_the_results": {"doubts": ["The search met a structure in which the atom has gone beneath the surface, or displaced or reacted with its atoms, and which is 0.45 eV lower in r²SCAN+rVV10 and 0.55 eV lower in RPBE. So any barriers are those of a metastable adatom, and the barrier to that structure, which wasn't calculated, may be lower.", "In r²SCAN+rVV10 a path between sites that is lower than the hop leads down into a rearranged structure, on the corrected potential. It wasn't counted as a hop, so the atom may well sink or react before it hops, and no rates are given."]}, "run_times": ["r²SCAN+rVV10 relaxation of a bulk metal in the DFT code (1 atoms): 8 s on 8 vCPUs (AMD EPYC).", "r²SCAN+rVV10 relaxation of a clean slab (84 atoms): 412 s on 16 vCPUs (AMD EPYC).", "search for sites and paths on the learned potential PET-MAD-S v1.6.0 (85 atoms): 1,377 s on 8 vCPUs (AMD EPYC).", "r²SCAN+rVV10 single points that steer the search in the DFT code, 10 runs (85 atoms): 89 to 737 s each on 16 vCPUs (AMD EPYC, AMD EPYC 9755, Intel Xeon, Intel Xeon 6975P-C).", "search for sites and paths on the learned potential PET-MAD-S v1.6.0, corrected to the DFT points so far, 7 runs (85 atoms): 262 to 1,714 s each on 8 vCPUs (AMD EPYC, Intel Xeon).", "r²SCAN+rVV10 points that settle a minimum, and its search for lower states, in the DFT code, 2 runs (85 atoms): 697 to 829 s each on 16 vCPUs (AMD EPYC).", "r²SCAN+rVV10 points that settle a saddle, and its search for lower states, in the DFT code, 2 runs (85 atoms): 756 to 1,457 s each on 16 vCPUs (AMD EPYC, Intel Xeon).", "r²SCAN+rVV10 single point of a clean slab, with the search for lower states, in the DFT code (84 atoms): 518 s on 16 vCPUs (AMD EPYC).", "r²SCAN+rVV10 states of a free atom in the DFT code (1 atoms): 31 s on 8 vCPUs (AMD EPYC).", "PBEsol relaxation of a bulk metal in the DFT code (1 atoms): 7 s on 8 vCPUs (AMD EPYC).", "PBEsol relaxation of a clean slab, 2 runs (84 atoms): 27 to 349 s each on 16 vCPUs (AMD EPYC).", "PBEsol single point of a clean slab, with the search for lower states, in the DFT code (84 atoms): 480 s on 16 vCPUs (AMD EPYC).", "PBEsol states of a free atom in the DFT code (1 atoms): 13 s on 8 vCPUs (AMD EPYC).", "PBEsol points that settle a minimum, and its search for lower states, in the DFT code (85 atoms): 489 s on 16 vCPUs (Intel Xeon).", "PBEsol points that settle a saddle, and its search for lower states, in the DFT code, 2 runs (85 atoms): 455 to 479 s each on 16 vCPUs (AMD EPYC).", "RPBE relaxation of a bulk metal in the DFT code (1 atoms): 6 s on 8 vCPUs (AMD EPYC).", "RPBE relaxation of a clean slab, 2 runs (84 atoms): 31 to 368 s each on 16 vCPUs (AMD EPYC).", "RPBE single point of a clean slab, with the search for lower states, in the DFT code (84 atoms): 488 s on 16 vCPUs (AMD EPYC).", "RPBE states of a free atom in the DFT code (1 atoms): 13 s on 8 vCPUs (AMD EPYC).", "RPBE points that settle a minimum, and its search for lower states, in the DFT code, 2 runs (85 atoms): 509 to 665 s each on 16 vCPUs (AMD EPYC, Intel Xeon).", "RPBE points that settle a saddle, and its search for lower states, in the DFT code, 2 runs (85 atoms): 455 to 520 s each on 16 vCPUs (AMD EPYC).", "RPBE single points that steer the search in the DFT code, 4 runs (85 atoms): 139 to 398 s each on 16 vCPUs (AMD EPYC, Intel Xeon)."]}